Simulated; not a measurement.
{"formula": "Sc11Co4In9", "space_group": "Cmmm", "property": "magnetic ground state among collinear orders", "method": {"name": "r²SCAN", "program": "dft", "known_error": "On metals of V to Ni other than oxides and halides in our tests, it told rightly whether a magnet has a net moment or is an antiferromagnet in 82 of 96, made strong magnets' net moments 14% too large on average, and gave moments to 13 of 22 that have no magnetic order. Its competing phases and elements may have used any of our builds. Put on one zero, their energies agreed within 0.13 meV per atom in nine of ten, but about one magnetic run in fifty ended in another state."}, "notes": ["The moments are spins alone, and a site's is that within a sphere whose radius is about 0.4 of its atom's shortest bond.", "A label such as Sc1 counts that element's sites, in the structure's order.", "Plain r²SCAN's moments in the antiferromagnetic metals that we tested were about right where the measured ones are large, but 1 to 2 μB too high where those are about 2 μB or less. Plain r²SCAN also gives moments, small or large, to many metals that have no magnetic order."], "caution": "Some of these results are doubtful; see the notes after them.", "values": {"magnetic_order": "antiferromagnetic", "kind_of_order_is_decided_in_this_method": true, "net_moment_μB_per_formula_unit": 0.0, "site_moments_μB": {"Sc1": [0.03, -0.03], "Sc2": [0.22, -0.22], "Sc3": [0.22, -0.22], "Sc4": [0.21, -0.21], "Sc5": [0.17, -0.17], "Co": [1.08, -1.08]}, "list_of_orders": [{"order": "the ground state's order (spins opposed in none of the Co–Co pairs at 4.17 Å, none at 4.21 Å, all of the Co–Sc3 pairs at 5.67 Å and all of the Co–Co pairs at 6.75 Å)", "energy_meV_per_magnetic_atom": -6.3}, {"order": "parallel spins", "energy_meV_per_magnetic_atom": 0}, {"order": "spins opposed in none of the Co–Co pairs at 4.17 Å, all at 4.21 Å, all of the Co–Sc3 pairs at 5.67 Å and none of the Co–Co pairs at 6.75 Å", "energy_meV_per_magnetic_atom": 0.3}]}, "structure": {"cell": {"a": 13.865, "b": 20.737, "c": 3.341}, "sites": [["Sc", "2a", 0, 0, 0], ["Sc", "4g", 0.3132, 0, 0], ["Sc", "4i", 0, 0.1575, 0], ["Sc", "4i", 0, 0.3737, 0], ["Sc", "8p", 0.2507, 0.3316, 0], ["Co", "8q", 0.1504, 0.3985, 0.5], ["In", "2c", 0.5, 0, 0.5], ["In", "8q", 0.1066, 0.2621, 0.5], ["In", "8q", 0.149, 0.0718, 0.5]], "relaxed_in": "r²SCAN", "starting_structure": "a calculated one from the Alexandria database"}, "ground_state": {"method": "r²SCAN", "program": "dft", "energy_above_hull_meV_per_atom": 0}, "notes_on_the_results": {"notes": ["By their coarse meshes of k-points, the list's energies can be several meV off.", "Spins are parallel out to 6.68 Å, and opposed in all of the Co–Co pairs at 6.75 Å and in none at 6.80 Å. The spins form (010) layers 4.2 to 6.2 Å apart, two up and two down.", "This is the lowest state found from 19 collinear starts. The list's distances and energies, per Co, are from rougher runs with fewer k-points, on the structure relaxed from parallel spins. With the full k-points, and relaxed only where that promised a gain, this state lies 6.7 meV per Co below parallel spins. Relaxing this order promised next to no gain, so its structure is the one to which the parallel start relaxed. The list leaves out further states, from +1.4 up."]}}